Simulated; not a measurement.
{"formula": "Y4Ag3Au", "space_group": "P4/mmm", "property": "surface energy and work function", "of": {"face": "(1 0 4)", "termination": "Y4Ag3Au, with Y4Ag3Au at 2.56 Å beneath it as cut"}, "method": {"name": "r²SCAN on a slab", "program": "dft", "known_error": "In our r²SCAN tests, work functions were 0.2 eV too low on average and up to 0.7 (37 faces of 16 crystals), and five elements' mean surface energies within 21% of measurement; compounds' are untested."}, "notes": ["The surface stress is rough: in our test on one face of a metal, it went from 0.8 to 1.9 N/m with the mesh and the thickness.", "The cut breaks 16.2 Y–Ag (3.13 to 3.16 Å), 10.8 Y–Y (3.51 to 3.65 Å), 6.8 Ag–Ag (3.61 to 3.62 Å), 5.4 Y–Au (3.10 Å), 2.7 Ag–Au (3.61 Å) and 1.4 Au–Au (3.61 Å) bonds per nm², for the two new faces together.", "The slab is bare and stoichiometric. A learned potential (PET-OMat) chose its cut and starting positions, from which r²SCAN relaxed it. A reconstruction may have been missed, and no other thickness was tried.", "The values leave out spin–orbit coupling."], "values": {"surface_energy_J_per_m2": 1.08, "work_function_eV": 3.34, "tensile_surface_stress_averaged_over_directions_N_per_m": 1.0, "outer_atoms_move_out_from_slab_middle_A": {"Y": 0.0, "Ag": {"least": -0.19, "greatest": -0.09}, "Au": -0.4}}, "structure": {"cell": {"a": 3.614, "c": 14.469}, "sites": [["Y", "2g", 0, 0, 0.126], ["Y", "2g", 0, 0, 0.3786], ["Ag", "1c", 0.5, 0.5, 0], ["Ag", "2h", 0.5, 0.5, 0.2504], ["Au", "1d", 0.5, 0.5, 0.5]], "relaxed_in": "r²SCAN", "starting_structure": "a calculated one from the Alexandria database", "slab": {"atoms": 40, "thickness_A": 12.8, "surface_cell": {"a": 3.61, "b": 20.45, "gamma": 90.0}}}, "ground_state": {"method": "r²SCAN", "program": "dft", "energy_above_hull_meV_per_atom": 6, "magnetic_order": "none"}, "run_times": {"this_property": ["The learned potential PET-OMat, first guess at the structure, which DFT may not use (8 atoms): 7 s on 4 vCPUs (Intel Xeon).", "The learned potential PET-OMat, screening and relaxations of candidate slabs, 3 runs (at most 112 atoms): from 17 s (1 face) to 2.5 min (15 faces) on 16 vCPUs (Intel Xeon), summing to 3.3 min.", "r²SCAN relaxation in a fixed cell, 4 runs (cell with vacuum): from 35 s (24 atoms, 30 k-points, 5 steps) to 76 s (40 atoms, 20 k-points, 4 steps) on 16 vCPUs, summing to 3.8 min.", "r²SCAN relaxation in a fixed cell, 2 runs (8 atoms, 100 k-points, cell with vacuum): 30 s (3 steps) and 36 s (4 steps) on 4 vCPUs (AMD EPYC).", "r²SCAN single point, 5 runs: from 29 s to 40 s (both of those: 24 atoms, 60 k-points, cell with vacuum) on 16 vCPUs (AMD EPYC), summing to 3.0 min.", "r²SCAN single point, 4 runs (8 atoms): from 25 s (1,125 k-points) to 48 s (1,080 k-points) on 4 vCPUs (Intel Xeon), summing to 2.2 min.", "Together these used 2.9 vCPU-hours.", "These runs were for 6 cuts of its faces together."]}}